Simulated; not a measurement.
{"formula": "RbBO2", "space_group": "R-3c", "property": "elastic stiffness", "method": {"name": "r²SCAN, from the stresses under strains of about 1% with the atoms relaxed, at 0 K", "program": "dft", "known_error": "In our tests of r²SCAN on semiconductors and insulators without moments, the bulk modulus was typically 6% from the measured one (167 crystals), and the shear modulus 4%, mostly too high (57)."}, "notes": ["The constants are the independent ones, in Voigt's notation, with x along a and y in the plane of a and b.", "The first three moduli are a polycrystal's, as Hill's means of Reuss's and Voigt's bounds, and they give the sound speeds and the Debye temperature. The hydrostatic bulk modulus is a single crystal's, in the limit of zero pressure. The minimum conductivity is Cahill's estimate of what vibrations alone would carry in the same solid fully disordered, at high temperature, and isn't the crystal's.", "An elastically stable crystal can still have unstable vibrations.", "The remaining notes are on the crystal's structure and ground state.", "The gap in r²SCAN is typically 20 to 30% too narrow, by our tests."], "values": {"bulk_modulus_GPa": 32.6, "shear_modulus_GPa": 12.3, "young_modulus_GPa": 32.9, "poisson_ratio": 0.33, "elastically_stable": true, "elastic_constants_GPa": {"C11": 69.2, "C12": 34.0, "C13": 23.5, "C33": 29.5, "C44": 9.8, "C14": -1.8}, "density_g_per_cm3": 3.3, "hydrostatic_bulk_modulus_GPa": 28.4, "bulk_modulus_bounds_GPa": [28.4, 36.7], "shear_modulus_bounds_GPa": [11.5, 13.2], "universal_anisotropy_index": 1.1, "bulk_over_shear_modulus": 2.64, "young_moduli_along_x_y_z_GPa": [45.3, 45.3, 18.8], "linear_compressibilities_along_x_y_z_per_TPa": [3.09, 3.09, 29.0], "longitudinal_sound_speed_km_per_s": 3.85, "transverse_sound_speed_km_per_s": 1.93, "mean_sound_speed_km_per_s": 2.17, "debye_temperature_K": 256, "minimum_lattice_thermal_conductivity_W_per_m_K": 0.67}, "structure": {"cell": {"a": 13.178, "c": 7.719}, "sites": [["Rb", "18e", 0.4388, 0, 0.25], ["B", "18e", 0.1097, 0, 0.25], ["O", "18e", 0.2096, 0, 0.25], ["O", "18e", 0.8952, 0, 0.25]], "relaxed_in": "r²SCAN", "starting_structure": "a measured one from the Crystallography Open Database"}, "ground_state": {"method": "r²SCAN", "program": "dft", "energy_above_hull_meV_per_atom": 0, "magnetic_order": "none"}, "run_times": {"this_property": ["r²SCAN relaxation in a fixed cell for the elastic constants, 5 runs (24 atoms, 4×4×4 k-mesh): from 10 s (2 steps) to 30 s (5 steps) on 16 vCPUs, summing to 98 s."]}}